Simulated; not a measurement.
{"material": "amorphous LaTaO₄ on Si", "family": "amorphous insulators on silicon, germanium and other cubic channels", "design": {"channel": "Si", "host": "La", "guest": "Ta", "share": 0.5, "nitrogen": 0}, "what": "one cell of amorphous LaTaO₄", "formula": "La16Ta16O64", "method": "Quenched from the melt with the learned potential PET-MAD, which also gave the vibrations, and relaxed with its cell in r²SCAN (our DFT code). The gap with vibrations is from one snapshot, so its difference from the gap at rest is noisy. A gap is at Γ. It passes over one filled level for every 20 anions, and up to as many empty ones that are spread over fewer than ten atoms. The optical permittivity is from r²SCAN in VASP.", "check_against_measurements": {"summary": "This method failed its check, against internal photoemission from one group on 12 channels and photoemission from seven groups on silicon. Between channels, a change in the insulator's conduction edge over the channel's valence edge was 0.68 eV off (root mean square), where 0.5 was allowed and predicting no change gives 0.70. A change of insulator was 0.69 eV off for electrons, against 0.64, and 0.87 for holes, against 0.92. Without silica, both were about twice as far off as predicting no change. Against internal photoemission, the conduction edges of insulators other than silica lay 0.5 eV too low on silicon, on average, and 0.5 eV too high on germanium. Barriers for holes were 0.7 eV too high on average, and Al₂O₃'s and HfO₂'s on silicon 0.9 to 2.3 eV too high. Nine of the alloy channels weren't compared, SiGe among them. The channel's gap, which the barrier for electrons subtracts, is unchecked, as are the density, the permittivity and the bonds.", "properties": {}}, "caveats": ["By our own rule, a cell is partly crystallised if its cations' strongest Bragg peak is over half a perfect crystal's. Glassy ones have 0.15 to 0.4 of it, and some lie between.", "The hybrid's gaps of these glasses can miss those of real films by about 2 eV either way. Silica's is 9.9 eV against a measured 8.9 (Afanas'ev and Stesmans, 2000)."], "quench_ps": 13.8, "partly_crystallised": false, "density_g_cm3": 7.252, "optical_permittivity_zz": 4.152, "gap_ev": {"r2scan": 4.218, "hse06": 5.319, "dielectric_dependent_pbe0": 6.003, "dielectric_dependent_pbe0_with_vibrations": 5.765}, "cations": {"La": {"anions_around": 7.875, "median_bond_angstrom": 2.513}, "Ta": {"anions_around": 6.0, "median_bond_angstrom": 1.987}}, "largest_force_left_ev_angstrom": 0.031, "structure_from_learned_potential": {"lattice_angstrom": [[11.319, 0.0, 0.0], [0.0, 11.319, 0.0], [0.0, 0.0, 11.319]], "sites_fractional": [["La", 0.2836, 0.4887, 0.286], ["O", 0.2891, 0.5117, 0.7824], ["La", 0.9317, 0.7264, 0.863], ["O", 0.7483, 0.7517, 0.4088], ["O", 0.8621, 0.2075, 0.1405], ["O", 0.3276, 0.3123, 0.3924], ["La", 0.1258, 0.8188, 0.309], ["La", 0.4882, 0.6001, 0.7158], ["Ta", 0.403, 0.9922, 0.5765], ["La", 0.9734, 0.3879, 0.4762], ["Ta", 0.9438, 0.5788, 0.1755], ["Ta", 0.7937, 0.3594, 0.1988], ["Ta", 0.9582, 0.0522, 0.4824], ["O", 0.8394, 0.756, 0.6738], ["O", 0.8472, 0.5513, 0.8208], ["O", 0.9484, 0.702, 0.2885], ["O", 0.8829, 0.1774, 0.4096], ["O", 0.8657, 0.9802, 0.0627], ["La", 0.1961, 0.6213, 0.5666], ["O", 0.1471, 0.4804, 0.4279], ["O", 0.2769, 0.6864, 0.3679], ["O", 0.8684, 0.5699, 0.4977], ["O", 0.6631, 0.5183, 0.6258], ["O", 0.1091, 0.5412, 0.1549], ["O", 0.9034, 0.6913, 0.0583], ["O", 0.4561, 0.9173, 0.0589], ["La", 0.6614, 0.5572, 0.4162], ["O", 0.3211, 0.1291, 0.5397], ["O", 0.5255, 0.2779, 0.5639], ["Ta", 0.1577, 0.4075, 0.7811], ["O", 0.0354, 0.2672, 0.812], ["O", 0.9097, 0.9642, 0.3022], ["O", 0.1055, 0.012, 0.4205], ["O", 0.5653, 0.0066, 0.5665], ["O", 0.7687, 0.1303, 0.6231], ["La", 0.6593, 0.1713, 0.4466], ["O", 0.2563, 0.3075, 0.1678], ["O", 0.117, 0.4684, 0.9298], ["O", 0.7153, 0.3499, 0.3498], ["O", 0.3446, 0.8164, 0.9227], ["Ta", 0.3699, 0.3209, 0.55], ["O", 0.2214, 0.7662, 0.1112], ["O", 0.511, 0.6994, 0.4846], ["O", 0.481, 0.6241, 0.2601], ["La", 0.756, 0.8315, 0.2062], ["O", 0.3302, 0.9166, 0.2474], ["O", 0.115, 0.9184, 0.7058], ["La", 0.2698, 0.6057, 0.9806], ["O", 0.3804, 0.4849, 0.554], ["O", 0.9467, 0.4184, 0.2748], ["Ta", 0.8772, 0.2001, 0.7348], ["O", 0.6682, 0.3417, 0.0956], ["O", 0.5077, 0.1668, 0.0646], ["O", 0.6516, 0.7555, 0.0307], ["O", 0.3171, 0.0892, 0.1179], ["O", 0.6257, 0.9637, 0.8953], ["O", 0.6602, 0.0326, 0.1826], ["La", 0.6042, 0.534, 0.0441], ["O", 0.8629, 0.9267, 0.5286], ["O", 0.3175, 0.7427, 0.6856], ["O", 0.0689, 0.1797, 0.216], ["O", 0.1057, 0.9618, 0.1474], ["Ta", 0.3651, 0.2615, 0.0485], ["O", 0.5482, 0.8697, 0.283], ["Ta", 0.8809, 0.7349, 0.5123], ["Ta", 0.5359, 0.8192, 0.9299], ["Ta", 0.2753, 0.9167, 0.0648], ["O", 0.7732, 0.2863, 0.8402], ["La", 0.7117, 0.1323, 0.9963], ["O", 0.3524, 0.8804, 0.4731], ["O", 0.0706, 0.482, 0.6675], ["La", 0.1749, 0.1128, 0.7603], ["O", 0.6107, 0.4657, 0.8449], ["La", 0.0576, 0.3281, 0.0692], ["La", 0.7154, 0.9374, 0.7029], ["O", 0.8463, 0.3508, 0.6406], ["O", 0.4162, 0.421, 0.0488], ["Ta", 0.4944, 0.022, 0.1963], ["O", 0.1335, 0.7158, 0.8508], ["O", 0.3499, 0.9767, 0.7324], ["O", 0.0097, 0.1442, 0.6164], ["O", 0.4722, 0.1149, 0.3305], ["O", 0.8585, 0.0617, 0.8239], ["O", 0.2641, 0.2547, 0.9189], ["Ta", 0.9651, 0.0507, 0.1746], ["O", 0.2517, 0.2982, 0.6759], ["O", 0.047, 0.7539, 0.5006], ["O", 0.7584, 0.5464, 0.2176], ["Ta", 0.7476, 0.4456, 0.7522], ["Ta", 0.2315, 0.8392, 0.7889], ["La", 0.2466, 0.1311, 0.3138], ["O", 0.5719, 0.7857, 0.7679], ["O", 0.4745, 0.6458, 0.9307], ["O", 0.888, 0.4432, 0.0668], ["O", 0.1931, 0.9729, 0.9237], ["Ta", 0.4361, 0.7588, 0.3535]]}, "structure_after_r2scan": {"lattice_angstrom": [[11.181, 0.076, -0.14], [0.076, 11.506, 0.003], [-0.14, 0.003, 10.933]], "sites_fractional": [["La", 0.3026, 0.4855, 0.2907], ["O", 0.2802, 0.5289, 0.7763], ["La", 0.9305, 0.5963, 0.8437], ["O", 0.7511, 0.7479, 0.4096], ["O", 0.8701, 0.2216, 0.138], ["O", 0.3833, 0.3081, 0.3865], ["La", 0.1248, 0.8285, 0.3121], ["La", 0.481, 0.6258, 0.6949], ["Ta", 0.4229, 0.0041, 0.5687], ["La", 0.9717, 0.3688, 0.4693], ["Ta", 0.9623, 0.5809, 0.1665], ["Ta", 0.7936, 0.3749, 0.1853], ["Ta", 0.9608, 0.0349, 0.5041], ["O", 0.8445, 0.7205, 0.6852], ["O", 0.743, 0.5104, 0.8402], ["O", 0.9455, 0.7047, 0.2763], ["O", 0.8833, 0.1409, 0.3868], ["O", 0.8595, 0.9981, 0.1014], ["La", 0.1894, 0.6023, 0.5655], ["O", 0.1578, 0.4467, 0.4333], ["O", 0.2761, 0.6866, 0.3696], ["O", 0.8743, 0.5581, 0.4901], ["O", 0.6443, 0.5168, 0.6069], ["O", 0.1296, 0.5607, 0.1608], ["O", 0.9153, 0.6772, 0.0333], ["O", 0.4498, 0.9326, 0.0541], ["La", 0.6606, 0.5611, 0.4018], ["O", 0.3339, 0.1477, 0.5531], ["O", 0.5569, 0.2887, 0.5917], ["Ta", 0.1723, 0.4086, 0.7902], ["O", 0.031, 0.269, 0.8213], ["O", 0.9276, 0.9419, 0.3272], ["O", 0.115, 0.0158, 0.4405], ["O", 0.5878, 0.0124, 0.5876], ["O", 0.8089, 0.1027, 0.6075], ["La", 0.6707, 0.1635, 0.4417], ["O", 0.2545, 0.3073, 0.1735], ["O", 0.1159, 0.4767, 0.9357], ["O", 0.729, 0.3462, 0.3431], ["O", 0.3321, 0.8286, 0.9162], ["Ta", 0.3965, 0.3263, 0.554], ["O", 0.1958, 0.7938, 0.1006], ["O", 0.5172, 0.7043, 0.4805], ["O", 0.4749, 0.6266, 0.252], ["La", 0.7683, 0.8338, 0.2036], ["O", 0.3314, 0.9097, 0.2496], ["O", 0.1063, 0.9464, 0.6842], ["La", 0.2581, 0.6332, 0.9794], ["O", 0.3902, 0.4887, 0.5382], ["O", 0.9515, 0.4313, 0.2652], ["Ta", 0.8829, 0.2039, 0.7367], ["O", 0.6725, 0.3463, 0.0714], ["O", 0.5098, 0.1737, 0.0822], ["O", 0.6414, 0.7545, 0.0358], ["O", 0.3215, 0.0959, 0.1322], ["O", 0.6335, 0.962, 0.91], ["O", 0.6591, 0.0537, 0.2237], ["La", 0.6026, 0.5353, 0.015], ["O", 0.8815, 0.9008, 0.5526], ["O", 0.2973, 0.7518, 0.6699], ["O", 0.0626, 0.2066, 0.259], ["O", 0.1059, 0.0015, 0.1689], ["Ta", 0.3702, 0.2711, 0.0567], ["O", 0.5532, 0.8629, 0.2687], ["Ta", 0.8845, 0.7197, 0.5177], ["Ta", 0.5304, 0.8271, 0.9297], ["Ta", 0.267, 0.9353, 0.061], ["O", 0.7391, 0.2611, 0.8231], ["La", 0.7134, 0.1341, 0.0026], ["O", 0.3698, 0.885, 0.4747], ["O", 0.057, 0.4757, 0.6844], ["La", 0.1924, 0.1254, 0.7404], ["O", 0.5276, 0.4261, 0.8034], ["La", 0.0594, 0.3127, 0.0664], ["La", 0.7429, 0.9255, 0.7224], ["O", 0.8227, 0.3369, 0.6315], ["O", 0.4183, 0.426, 0.0686], ["Ta", 0.4944, 0.0195, 0.2098], ["O", 0.1171, 0.729, 0.8331], ["O", 0.3524, 0.9768, 0.7202], ["O", 0.0182, 0.1714, 0.6055], ["O", 0.4691, 0.0816, 0.3683], ["O", 0.8637, 0.073, 0.8371], ["O", 0.2651, 0.273, 0.9171], ["Ta", 0.9571, 0.0722, 0.2202], ["O", 0.264, 0.3185, 0.6707], ["O", 0.0515, 0.7398, 0.5018], ["O", 0.751, 0.5442, 0.1959], ["Ta", 0.6738, 0.4028, 0.7304], ["Ta", 0.2125, 0.8498, 0.7733], ["La", 0.2448, 0.1396, 0.3282], ["O", 0.5735, 0.7986, 0.7639], ["O", 0.4653, 0.6568, 0.9171], ["O", 0.9045, 0.4463, 0.0469], ["O", 0.1897, 0.9952, 0.9157], ["Ta", 0.4322, 0.7625, 0.3465]]}, "run_times": ["r²SCAN and HSE06 on the channel's crystal in our DFT code (8 atoms): 26 s on 16 vCPUs (Intel Xeon).", "melt, quench and vibrations of the glass with PET-MAD, 6 runs (96 atoms): 707 to 2,110 s each on 4 vCPUs (AMD EPYC, Intel Xeon).", "r²SCAN relaxation of the glass in our DFT code, 6 runs (96 atoms): 249 to 568 s each on 16 vCPUs (AMD EPYC).", "levels of the glass in our DFT code, once with HSE06 and twice with dielectric-dependent PBE0, 6 runs (96 atoms): 239 to 573 s each on 16 vCPUs (AMD EPYC, Intel Xeon).", "melt and quench of the insulator on the channel with PET-MAD, 10 runs (206 atoms): 487 to 2,419 s each on 16 vCPUs (AMD EPYC, Intel Xeon).", "r²SCAN relaxation of the stack in our DFT code, 10 runs (206 atoms): 146 to 783 s each on 16 vCPUs (AMD EPYC, Intel Xeon)."]}